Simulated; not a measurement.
{"material": "amorphous SiO₂/largely crystalline HfO₂ with an oxide layer of 75% Sr and 25% Al", "family": "dipole layers between amorphous silica and largely crystalline hafnia", "design": {"dopant": "Al", "codopant": "Sr", "share": 75}, "added_cations_1e14_per_cm2": {"Al": 1.81, "Sr": 5.44}, "method": "Learned potentials made this structure. NEP89 quenched the two films, and PET-MAD relaxed them, and then, with every mass set to 25 u, melted the middle of the stack at 5000 K, held it at 3200 K for 4.5 ps, cooled it to 1400 K in 9 ps and then to 100 K, and relaxed it. r²SCAN at 500 eV (PAW, Γ point, dipole correction) then relaxed it for up to 12 steps, towards 0.12 eV/Å. Atoms tagged 0 stayed where the potentials put them, and those tagged 2 moved as one body. The undoped stacks' and crystalline oxides' values were calculated beforehand in the DFT code, with the same PAW files. A threshold shift is the vacuum step of a blank, which is the same stack with a layer of HfO₂, less this stack's.", "check_against_measurements": "This method missed its check: for six elements, differences between mean shifts were 0.32 V off, where 0.25 was allowed and predicting no change gives 0.44. That supports a large change's direction, and not its size. The other quantities are unchecked. Measured with Al alone, in other stacks: +40 mV for each 10¹⁴/cm² (Suarez-Segovia et al., IEEE Electron Device Letters), and +0.12 V for 0.56 nm of its oxide (Zheng et al., IEEE Transactions on Electron Devices, 2022). Measured with Sr alone, in other stacks: the most negative of five caps of unknown dose (Kirsch et al., Applied Physics Letters, 2008), whose shifts were 0.25 to 0.6 V in size (Sivasubramani et al., VLSI Symposium 2007).", "limits": "There is no silicon channel, gate metal or fixed charge, and the layer was put at the interface by hand. The potentials have no explicit long-range electrostatics. PET-MAD's energies favour large dipoles more than r²SCAN's do, so it probably exaggerates differences between layers. The slab's free faces can set its gap. The melt's height is fixed by an assumed volume for each oxide, which the added thickness mostly repeats.", "note": "This is one small glass. Its step scatters from glass to glass by 0.6 to 1.2 V, depending on the layer, so only the mean of many is a prediction. A state's shares are as the DFT code divides it among the atoms, and another division would give other shares.", "zero_of_the_shifts": "The blank only adds HfO₂ to HfO₂, which should shift nothing, yet its vacuum step lies 0.26 ± 0.05 V from that of the stack with no layer, for an unknown cause. So the zero of these shifts is unsure by about that much, and those from the blank were mostly more negative than the measured ones.", "threshold_shift_of_all_cells_V": {"mean": -0.864, "standard_error": 0.083, "cells": 128, "mean_from_the_stack_with_no_layer": -0.599}, "r2SCAN": {"vacuum_step_hafnia_less_silica_eV": 0.402, "slab_gap_eV": 3.409, "highest_filled_state_shares": {"O": 0.95, "Si": 0.0, "Hf": 0.04, "Sr": 0.0, "Al": 0.0}, "lowest_empty_state_shares": {"O": 0.56, "Si": 0.05, "Hf": 0.32, "Sr": 0.07, "Al": 0.0}, "threshold_shift_V": -1.771, "largest_force_left_eV_per_angstrom": 0.082, "dopants": {"Al": {"effective_coordination_number": 4.59, "oxygen_bond_angstrom": 1.843, "share_of_its_oxygens_on_Si": 0.0, "share_of_its_oxygens_on_Hf": 1.0}, "Sr": {"effective_coordination_number": 5.05, "oxygen_bond_angstrom": 2.549, "share_of_its_oxygens_on_Si": 0.34, "share_of_its_oxygens_on_Hf": 0.83}}, "Si_O_Si_bridges": 43, "oxygens_on_one_Si": 10, "O_O_bonds": 0}, "structure_from_the_learned_potentials": {"cell_angstrom": [10.5, 10.5, 29.0], "elements": "O O Si O O O O Si Si O O Si O O O Si O O Si Si Si O O Si O O O Si O O Si Si O O O O O Si Si O O O Si Si O O Si O O Si O O O O O O O O O Si O Si Si O O O O Si Si O O Si Hf O O O Hf Hf O O O Hf O Hf O Hf Hf O O Hf Hf O O O O Hf O O O O Hf Hf O Hf Hf O O O O O O O O O Hf Hf Hf Hf O O O O O Hf O O Hf O O O O Hf O O O Hf Hf O O O Hf O O O Sr Al O O Sr Sr Sr Al O O O O O Sr Sr O O", "tags": "10001011101011000110110111110011001110110101000100010101111001010000100011221212111121222222212221121212211211221112122212211111111212221122122111111111111111111", "positions_angstrom": [[9.686, 3.206, 10.056], [0.514, 7.755, 8.129], [7.578, 5.099, 6.168], [5.448, 2.96, 7.522], [10.027, 8.702, 11.321], [6.96, 9.418, 5.951], [9.046, 0.811, 15.0], [9.782, 4.544, 11.051], [2.568, 0.606, 9.522], [1.35, 4.02, 5.583], [8.376, 8.769, 15.223], [0.034, 3.964, 6.568], [1.255, 1.54, 9.673], [4.778, 9.986, 12.782], [3.249, 5.728, 5.814], [6.077, 6.374, 8.422], [7.47, 6.648, 5.594], [10.108, 5.823, 10.044], [10.155, 1.675, 9.947], [3.808, 7.034, 6.578], [7.224, 5.101, 12.81], [6.895, 6.561, 13.406], [5.039, 7.69, 5.749], [8.962, 9.936, 11.389], [1.637, 7.396, 12.223], [7.893, 9.727, 10.25], [6.673, 1.53, 10.796], [4.965, 5.038, 10.792], [6.71, 7.757, 7.855], [0.316, 5.029, 7.759], [6.637, 0.237, 9.897], [4.208, 9.64, 11.294], [4.504, 6.445, 7.952], [2.979, 3.756, 7.655], [8.293, 4.931, 11.629], [2.975, 0.18, 11.043], [0.247, 4.135, 12.265], [4.164, 3.02, 8.479], [0.2, 8.066, 12.647], [8.235, 9.974, 12.852], [4.05, 3.232, 5.331], [2.006, 6.434, 9.611], [5.555, 2.891, 5.916], [9.068, 9.869, 14.252], [9.461, 0.794, 8.762], [3.743, 1.508, 8.887], [9.966, 0.881, 7.232], [5.334, 9.809, 10.2], [0.534, 10.145, 6.92], [2.902, 4.169, 6.064], [2.411, 9.718, 8.659], [5.935, 6.078, 10.012], [6.595, 4.036, 5.404], [5.772, 4.54, 12.129], [0.008, 2.388, 6.956], [6.189, 0.275, 14.883], [9.818, 0.865, 11.345], [3.617, 5.7, 11.502], [3.684, 8.152, 11.003], [0.559, 6.25, 8.77], [9.084, 4.483, 6.002], [4.89, 9.903, 14.418], [1.488, 8.949, 7.573], [4.487, 3.836, 9.852], [8.576, 0.774, 6.422], [6.12, 1.372, 5.74], [6.996, 5.216, 7.703], [7.029, 0.372, 6.677], [2.639, 6.942, 11.002], [2.605, 8.134, 6.688], [6.599, 0.377, 8.301], [6.583, 7.89, 6.23], [3.938, 2.001, 15.892], [7.743, 8.643, 19.881], [6.507, 5.312, 23.661], [1.588, 0.064, 21.855], [7.599, 4.156, 16.1], [2.699, 8.81, 22.137], [9.849, 4.056, 15.845], [9.365, 3.562, 21.656], [3.502, 7.206, 17.874], [4.685, 5.67, 17.557], [8.343, 10.197, 17.675], [3.02, 3.502, 19.412], [4.064, 1.814, 23.625], [1.215, 3.76, 16.669], [0.112, 0.06, 23.242], [4.118, 0.064, 21.661], [9.313, 1.813, 23.616], [2.702, 1.813, 22.146], [7.949, 5.311, 22.133], [9.312, 5.316, 23.612], [6.508, 8.806, 23.662], [2.697, 1.642, 20.081], [1.256, 1.812, 23.669], [5.363, 0.058, 23.246], [4.115, 3.56, 21.662], [5.402, 6.414, 19.326], [3.47, 3.991, 17.348], [6.834, 3.559, 21.854], [7.442, 6.751, 19.199], [5.362, 7.058, 23.239], [9.277, 6.808, 18.356], [5.363, 3.56, 23.247], [7.95, 1.81, 22.139], [7.852, 5.012, 20.051], [5.079, 2.676, 19.314], [1.585, 3.562, 21.856], [6.085, 0.544, 18.003], [3.426, 0.843, 17.682], [9.362, 7.06, 21.65], [6.835, 0.06, 21.852], [7.479, 4.009, 14.0], [1.157, 3.345, 18.584], [7.029, 3.289, 19.298], [0.11, 3.561, 23.245], [7.337, 1.032, 16.496], [2.699, 5.313, 22.139], [1.254, 5.314, 23.663], [9.366, 0.065, 21.654], [2.732, 8.688, 20.039], [4.113, 7.059, 21.655], [6.507, 1.808, 23.665], [4.392, 0.602, 19.359], [5.172, 9.173, 19.305], [8.03, 1.832, 20.029], [9.372, 8.449, 17.254], [6.03, 2.65, 16.015], [8.303, 6.087, 15.773], [2.735, 5.347, 19.992], [3.989, 2.911, 14.175], [0.11, 7.061, 23.237], [0.334, 9.274, 18.243], [1.582, 7.062, 21.845], [4.065, 8.809, 23.612], [7.949, 8.81, 22.131], [10.268, 6.056, 15.104], [8.121, 2.684, 17.457], [6.833, 7.06, 21.844], [1.256, 8.808, 23.662], [6.75, 7.369, 15.265], [9.314, 8.812, 23.607], [4.063, 5.314, 23.617], [6.963, 7.953, 17.414], [6.064, 2.069, 12.97], [4.157, 7.7, 19.664], [5.442, 5.84, 15.721], [6.696, 4.877, 17.785], [3.701, 5.234, 14.001], [10.32, 0.883, 19.518], [0.879, 7.084, 19.57], [6.82, 9.475, 18.568], [9.927, 6.854, 13.347], [1.824, 2.228, 15.71], [3.609, 0.122, 15.088], [0.095, 9.371, 13.73], [0.316, 7.655, 16.066], [2.403, 9.176, 16.92], [0.367, 2.196, 13.622], [5.026, 8.38, 14.886], [1.648, 5.307, 15.418]]}, "structure_after_r2SCAN": {"cell_angstrom": [10.5, 10.5, 29.0], "elements": "O O Si O O O O Si Si O O Si O O O Si O O Si Si Si O O Si O O O Si O O Si Si O O O O O Si Si O O O Si Si O O Si O O Si O O O O O O O O O Si O Si Si O O O O Si Si O O Si Hf O O O Hf Hf O O O Hf O Hf O Hf Hf O O Hf Hf O O O O Hf O O O O Hf Hf O Hf Hf O O O O O O O O O Hf Hf Hf Hf O O O O O Hf O O Hf O O O O Hf O O O Hf Hf O O O Hf O O O Sr Al O O Sr Sr Sr Al O O O O O Sr Sr O O", "tags": "10001011101011000110110111110011001110110101000100010101111001010000100011221212111121222222212221121212211211221112122212211111111212221122122111111111111111111", "positions_angstrom": [[9.898, 3.117, 10.183], [0.514, 7.755, 8.129], [7.578, 5.099, 6.168], [5.448, 2.96, 7.522], [10.222, 8.573, 11.128], [6.96, 9.418, 5.951], [9.018, 0.352, 14.809], [9.794, 4.5, 11.096], [2.652, 0.547, 9.568], [1.35, 4.02, 5.583], [8.399, 8.263, 15.003], [0.034, 3.964, 6.568], [1.302, 1.398, 9.805], [4.949, 9.468, 12.652], [3.249, 5.728, 5.814], [6.077, 6.374, 8.422], [7.47, 6.648, 5.594], [10.158, 5.761, 10.078], [10.202, 1.56, 9.997], [3.808, 7.034, 6.578], [7.213, 4.728, 12.661], [6.878, 6.17, 13.257], [5.039, 7.69, 5.749], [9.037, 9.684, 11.236], [1.694, 7.178, 12.184], [8.026, 9.491, 10.033], [6.823, 1.22, 10.84], [5.006, 4.955, 10.774], [6.71, 7.757, 7.855], [0.316, 5.029, 7.759], [6.739, 0.008, 9.85], [4.323, 9.394, 11.173], [4.504, 6.445, 7.952], [2.979, 3.756, 7.655], [8.222, 4.708, 11.416], [3.198, 0.072, 11.023], [0.087, 4.171, 12.494], [4.164, 3.02, 8.479], [0.218, 7.818, 12.489], [8.257, 9.538, 12.655], [4.05, 3.232, 5.331], [2.028, 6.3, 9.544], [5.555, 2.891, 5.916], [9.051, 9.405, 14.076], [9.461, 0.794, 8.762], [3.743, 1.508, 8.887], [9.966, 0.881, 7.232], [5.453, 9.544, 10.076], [0.534, 10.145, 6.92], [2.902, 4.169, 6.064], [2.411, 9.718, 8.659], [5.947, 6.028, 10.005], [6.595, 4.036, 5.404], [5.75, 4.231, 12.02], [0.008, 2.388, 6.956], [6.223, -0.349, 14.826], [9.786, 0.681, 11.324], [3.67, 5.598, 11.492], [3.632, 8.02, 10.751], [0.559, 6.25, 8.77], [9.084, 4.483, 6.002], [4.939, 9.321, 14.288], [1.488, 8.949, 7.573], [4.469, 3.81, 9.821], [8.576, 0.774, 6.422], [6.12, 1.372, 5.74], [6.996, 5.216, 7.703], [7.029, 0.372, 6.677], [2.668, 6.783, 10.943], [2.605, 8.134, 6.688], [6.599, 0.377, 8.301], [6.583, 7.89, 6.23], [3.939, 1.42, 15.708], [7.972, 7.914, 19.649], [6.721, 4.529, 23.396], [1.802, -0.719, 21.59], [7.723, 3.564, 15.877], [2.913, 8.028, 21.872], [9.911, 3.388, 15.489], [9.578, 2.779, 21.392], [3.703, 6.446, 17.608], [4.851, 4.884, 17.416], [8.559, 9.489, 17.422], [3.121, 2.728, 19.134], [4.278, 1.031, 23.36], [1.246, 3.185, 16.429], [0.326, -0.722, 22.977], [4.332, -0.718, 21.396], [9.527, 1.03, 23.351], [2.916, 1.031, 21.881], [8.163, 4.528, 21.868], [9.526, 4.534, 23.347], [6.722, 8.024, 23.396], [2.879, 0.867, 19.81], [1.47, 1.029, 23.404], [5.577, -0.725, 22.981], [4.329, 2.778, 21.397], [5.61, 5.719, 19.105], [3.543, 3.255, 17.04], [7.048, 2.776, 21.589], [7.653, 6.016, 18.978], [5.576, 6.276, 22.974], [9.463, 6.053, 18.046], [5.576, 2.777, 22.982], [8.164, 1.028, 21.874], [8.081, 4.269, 19.801], [5.216, 2.042, 18.98], [1.799, 2.779, 21.591], [6.328, -0.11, 17.915], [3.65, 0.11, 17.417], [9.576, 6.278, 21.385], [7.049, -0.723, 21.587], [7.566, 3.563, 13.739], [1.248, 2.682, 18.322], [7.21, 2.57, 19.094], [0.324, 2.779, 22.98], [7.475, 0.42, 16.36], [2.913, 4.53, 21.874], [1.468, 4.531, 23.398], [9.58, -0.718, 21.389], [2.914, 7.916, 19.765], [4.327, 6.276, 21.39], [6.721, 1.025, 23.4], [4.592, -0.13, 19.118], [5.371, 8.448, 19.034], [8.183, 1.069, 19.764], [9.556, 7.668, 16.898], [6.204, 2.062, 15.752], [8.442, 5.514, 15.431], [2.968, 4.586, 19.698], [4.061, 2.392, 14.03], [0.324, 6.278, 22.972], [0.54, 8.452, 17.888], [1.795, 6.279, 21.58], [4.279, 8.026, 23.347], [8.163, 8.027, 21.866], [10.315, 5.361, 14.507], [8.268, 2.071, 17.248], [7.047, 6.278, 21.579], [1.47, 8.025, 23.396], [6.81, 6.818, 15.159], [9.528, 8.029, 23.342], [4.277, 4.531, 23.352], [7.17, 7.28, 17.209], [6.15, 1.603, 13.024], [4.36, 6.978, 19.4], [5.607, 5.188, 15.587], [6.898, 4.245, 17.587], [3.816, 4.743, 13.922], [10.424, 0.041, 19.205], [1.048, 6.318, 19.315], [7.061, 8.782, 18.371], [9.806, 6.634, 13.002], [1.839, 1.617, 15.517], [3.612, -0.442, 14.823], [0.119, 9.061, 13.612], [0.386, 6.93, 15.568], [2.616, 8.425, 16.621], [0.249, 1.799, 13.581], [5.016, 7.79, 14.777], [1.68, 4.629, 15.059]]}, "run_times": ["melt and quench of 2 cells with the learned potential PET-MAD, 64 runs (161 atoms): 2,512 to 5,317 s each on 4 vCPUs (AMD EPYC, Intel Xeon).", "r²SCAN relaxation, 128 runs (161 atoms): 124 to 1,238 s each on 16 vCPUs (AMD EPYC, Intel Xeon).", "HSE06 single point, 4 runs (161 atoms): 548 to 778 s each on 16 vCPUs (AMD EPYC, Intel Xeon)."]}